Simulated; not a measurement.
{"formula": "Fr2NaMoCl6", "space_group": "Fm-3m", "property": "relaxed structure and formation energy", "method": {"name": "r²SCAN+U+rVV10 (U = 2.7 eV on Mo)", "program": "dft", "known_error": "On oxides and halides with a U in our tests, it missed measured formation enthalpies by 0.03 eV per atom and volumes by 2% on average."}, "notes": ["A learned potential took the relaxation's first steps, and DFT finished it. No distortion of lower symmetry was looked for, except any that an order of spins or orbitals brings, so the crystal may be unstable against one.", "The values with spin–orbit coupling rest on a further run, with no atom moved and the spins started along c. All the others leave it out.", "The hull is built from a list of measured and predicted phases of these elements, in the same method. Most of those were relaxed by a learned potential and then loosely by DFT, which in a few left the potential's cell as it was.", "The energies of the metals with a U, and of O₂, F₂ and Cl₂, each have a shift that is fitted to measured formation enthalpies.", "The formation energy is relative to bcc Fr (a calculated form, as the solid has never been made), bcc Na, Mo's fitted energy and Cl₂'s fitted energy.", "Our list of phases has no other structure of this formula, so none was compared.", "Nearly all the compounds of Fr from which the hull is built are copies of like elements' compounds, so a missing competing phase is likelier than usual.", "Francium has no stable isotope, so this crystal is radioactive.", "Its gap is called direct or indirect in the zone of the magnetic cell, which is twice as large as the crystal's primitive cell and folds its bands.", "r²SCAN+U+rVV10 can choose the wrong magnetic order, or give one to a crystal that really has none."], "caution": "Some of these results are doubtful; see the notes after them.", "structure": {"cell": {"a": 10.448}, "sites": [["Fr", "8c", 0.25, 0.25, 0.25], ["Na", "4a", 0, 0, 0], ["Mo", "4b", 0.5, 0.5, 0.5], ["Cl", "24e", 0.2629, 0, 0]], "relaxed_in": "r²SCAN+U+rVV10 (U = 2.7 eV on Mo)", "before_relaxation": {"source": "a guess, made by putting other elements into another crystal's structure, with its cell estimated from like compounds, by learned potentials and a fit to DFT's volumes", "space_group": "Fm-3m", "cell": {"a": 10.49}, "sites": [["Fr", "8c", 0.25, 0.25, 0.25], ["Na", "4a", 0, 0, 0], ["Mo", "4b", 0.5, 0.5, 0.5], ["Cl", "24e", 0.2653, 0, 0]]}}, "values": {"formation_energy_eV_per_atom": -1.927, "energy_above_hull_meV_per_atom": 0, "band_gap_eV": 3.48, "gap_is_direct": true, "least_direct_gap_eV": 3.48, "density_g_per_cm3": 4.53, "volume_Å3_per_atom": 28.51, "magnetic_order": "antiferromagnetic", "kind_of_order_is_decided_in_this_method": true, "net_moment_μB_per_formula_unit": 0.0, "formation_energy_with_spin_orbit_eV_per_atom": -1.926, "band_gap_with_spin_orbit_eV": 3.48, "dimensions_of_bonding": 3, "is_polar": false, "nearest_neighbours_Å": {"Mo–Cl": 2.48, "Na–Cl": 2.75, "Fr–Cl": 3.7}, "neighbours": {"Fr": "12 Cl at 3.70 Å [FrCl₁₂ cuboctahedron]", "Na": "6 Cl at 2.75 Å [NaCl₆ octahedron]", "Mo": "6 Cl at 2.48 Å [MoCl₆ octahedron]", "Cl": "1 Mo at 2.48 Å, 1 Na at 2.75 Å and 4 Fr at 3.70 Å"}, "lowest_mixture_of_other_formulas": [{"formula": "Fr3Mo2Cl9", "space_group": "P6_3/mmc", "share_of_atoms": 0.7, "formation_energy_eV_per_atom": -1.795, "structure_is_by_analogy": true}, {"formula": "NaCl", "space_group": "Fm-3m", "share_of_atoms": 0.2, "formation_energy_eV_per_atom": -2.091, "structure_is_from": "the Materials Project"}, {"formula": "FrCl", "space_group": "Pm-3m", "share_of_atoms": 0.1, "formation_energy_eV_per_atom": -2.21, "structure_is_by_analogy": true}], "energy_above_that_mixture_meV_per_atom": -32}, "notes_on_the_results": {"notes": ["Through its 6 Cl, Na shares corners with 6 Mo. Through its 6 Cl, Mo shares corners with 6 Na. That count leaves out Fr.", "The relaxed crystal is itself among the listed phases, one built by analogy with a form of Cs₂NaMoCl₆.", "The spins lie 7.4 Å or more apart and hardly couple, so they would be paramagnetic at all but the lowest temperatures.", "Occupations of the d shells' natural orbitals, out of 1 for each spin, with U = 2.7 eV on Mo: Mo, majority 0.99 × 3, 0.34 × 2 and minority 0.28 × 2, 0.10 × 3.", "The gap in r²SCAN+U+rVV10 may be too narrow, but a U on Mo or W can also open a gap in a crystal that is really a metal."]}, "run_times": {"relaxation_and_ground_state": ["The learned potential PET-MAD, first guess at the structure, which DFT may not use (10 atoms): 11 s on 4 vCPUs (AMD EPYC).", "r²SCAN+U+rVV10 single point, 7 runs: from 15 s (10 atoms, 3×3×3 k-mesh, light settings) to 59 s (20 atoms, 32 k-points, spin-polarised, light settings) on 4 vCPUs (Intel Xeon), summing to 4.3 min.", "r²SCAN+U+rVV10 single point, 2 runs (20 atoms, spin-polarised): 15 s (64 k-points) and 23 s (32 k-points, light settings) on 16 vCPUs.", "r²SCAN+U+rVV10 relaxation (10 atoms, 3×3×3 k-mesh, spin-polarised, 4 steps): 1.7 min on 4 vCPUs (Intel Xeon).", "r²SCAN+U+rVV10 single point with band energies, 3 runs (20 atoms, spin-polarised): from 16 s (64 k-points, bands at 3 k-points) to 46 s (64 k-points, bands at 29 k-points) on 16 vCPUs, summing to 88 s.", "r²SCAN+U+rVV10+SOC single point with band energies (20 atoms, 18 k-points, bands at 9 k-points): 3.7 min on 16 vCPUs (Intel Xeon).", "Together these used 2.0 vCPU-hours."]}}